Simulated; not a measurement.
{"material": "amorphous Ta₀.₆Ti₀.₄O₂.₃ on Si", "family": "amorphous insulators on silicon, germanium and other cubic channels", "design": {"channel": "Si", "host": "Ta", "guest": "Ti", "share": 0.4, "nitrogen": 0}, "what": "one periodic stack of amorphous Ta₀.₆Ti₀.₄O₂.₃ and Si(001), with two interfaces", "formula": "Ta20Ti13O92Si88", "method": "A stack is periodic, with two abrupt interfaces on Si(001), and has no native oxide, interlayer, hydrogen or fixed charge. The insulator has just enough extra anions to take the electrons of the faces' cut bonds. The insulator was melted and quenched between the faces by the learned potential PET-MAD, with every mass set to 25 u, under restraints that keep the channel whole, its back bonds free of anions, the anions apart and the film unpolarised. Then r²SCAN relaxed it for up to about eight steps at one k-point, with the channel's inner planes held, and lined up the two sides by the potentials at their atoms. The insulator's edges are medians over 6 cells of the glass alone, which PET-MAD quenched and r²SCAN relaxed. They are from PBE0 with 1/ε∞ of exact exchange, in one snapshot of PET-MAD's zero-point and 300 K vibrations. The channel's edges are HSE06's at r²SCAN's lattice, with the valence edge raised as spin–orbit coupling raises r²SCAN's. The code is our DFT code, but for the channel's lattice and spin–orbit shift and the glass's ε∞, which are VASP's.", "check_against_measurements": {"summary": "This method failed its check, against internal photoemission from one group on 12 channels and photoemission from seven groups on silicon. Between channels, a change in the insulator's conduction edge over the channel's valence edge was 0.68 eV off (root mean square), where 0.5 was allowed and predicting no change gives 0.70. A change of insulator was 0.69 eV off for electrons, against 0.64, and 0.87 for holes, against 0.92. Without silica, both were about twice as far off as predicting no change. Against internal photoemission, the conduction edges of insulators other than silica lay 0.5 eV too low on silicon, on average, and 0.5 eV too high on germanium. Barriers for holes were 0.7 eV too high on average, and Al₂O₃'s and HfO₂'s on silicon 0.9 to 2.3 eV too high. Nine of the alloy channels weren't compared, SiGe among them. The channel's gap, which the barrier for electrons subtracts, is unchecked, as are the density, the permittivity and the bonds.", "properties": {}}, "caveats": ["The potential feels no long-range field, and it sets where the ions near the interface end up, and so the interface's dipole. Melting eight pairs again in r²SCAN moved their mean barriers by up to 0.7 eV, and the standard errors leave that out.", "A stack has a gap if r²SCAN gives it over 0.3 eV at its one k-point. The others are averaged in, and the mean is unsound if they are the majority.", "By our own rule, a cell is partly crystallised if its cations' strongest Bragg peak is over half a perfect crystal's. Glassy ones have 0.15 to 0.4 of it, and some lie between.", "The hybrid's gaps of these glasses can miss those of real films by about 2 eV either way. Silica's is 9.9 eV against a measured 8.9 (Afanas'ev and Stesmans, 2000)."], "against_photoemission": "This very pair wasn't compared. In the check's Ta₂O₅ on Si, the barrier for holes is 0.53 eV above one group's measured value. This design may miss by another amount.", "this_stack": {"electron_barrier_ev": 0.285, "hole_barrier_ev": 3.9, "r2scan_gap_at_one_k_point_ev": 0.23}, "mean_of_all_stacks": {"electron_barrier_ev": 0.389, "hole_barrier_ev": 3.796, "percent_with_a_gap": 50.0}, "partly_crystallised": false, "strongest_bragg_peak_of_the_cations": 0.305, "mean_atom_of_the_channel_faces": {"bonds_to_insulator_anions": 2.0, "bonds_to_insulator_cations": 0.0, "bonds_along_the_face": 0.0, "share_with_under_four_bonds": 0.0}, "largest_force_left_ev_angstrom": 0.057, "quench_ps": 13.8, "structure_from_learned_potential": {"lattice_angstrom": [[10.88, 0.0, 0.0], [0.0, 10.88, 0.0], [0.0, 0.0, 31.708]], "sites_fractional": [["Si", 0.9779, 0.9818, 0.4296], ["Si", 0.2749, 0.2567, 0.4307], ["Si", 0.0119, 0.5301, 0.4323], ["Si", 0.2217, 0.7319, 0.4313], ["Si", 0.5265, 0.024, 0.4259], ["Si", 0.7306, 0.2281, 0.4272], ["Si", 0.4797, 0.4649, 0.432], ["Si", 0.7786, 0.7687, 0.4303], ["Si", 0.1226, 0.3737, 0.3926], ["Si", 0.3792, 0.1255, 0.3841], ["Si", 0.1233, 0.8756, 0.3869], ["Si", 0.3738, 0.6216, 0.3915], ["Si", 0.6254, 0.3742, 0.3863], ["Si", 0.8746, 0.1227, 0.3855], ["Si", 0.6296, 0.8712, 0.3876], ["Si", 0.8792, 0.6301, 0.3846], ["Si", 0.0018, 0.2526, 0.3452], ["Si", 0.25, 0.9993, 0.3438], ["Si", 0.0024, 0.753, 0.342], ["Si", 0.2478, 0.4977, 0.3461], ["Si", 0.5018, 0.252, 0.342], ["Si", 0.7495, 0.9978, 0.3429], ["Si", 0.4983, 0.7468, 0.346], ["Si", 0.7508, 0.5018, 0.3441], ["Si", 0.125, 0.125, 0.3002], ["Si", 0.375, 0.375, 0.3002], ["Si", 0.125, 0.625, 0.3002], ["Si", 0.375, 0.875, 0.3002], ["Si", 0.625, 0.125, 0.3002], ["Si", 0.875, 0.375, 0.3002], ["Si", 0.625, 0.625, 0.3002], ["Si", 0.875, 0.875, 0.3002], ["Si", 0.0, 0.0, 0.2573], ["Si", 0.25, 0.25, 0.2573], ["Si", 0.0, 0.5, 0.2573], ["Si", 0.25, 0.75, 0.2573], ["Si", 0.5, 0.0, 0.2573], ["Si", 0.75, 0.25, 0.2573], ["Si", 0.5, 0.5, 0.2573], ["Si", 0.75, 0.75, 0.2573], ["Si", 0.125, 0.375, 0.2144], ["Si", 0.375, 0.125, 0.2144], ["Si", 0.125, 0.875, 0.2144], ["Si", 0.375, 0.625, 0.2144], ["Si", 0.625, 0.375, 0.2144], ["Si", 0.875, 0.125, 0.2144], ["Si", 0.625, 0.875, 0.2144], ["Si", 0.875, 0.625, 0.2144], ["Si", 0.0, 0.25, 0.1716], ["Si", 0.25, 0.0, 0.1716], ["Si", 0.0, 0.75, 0.1716], ["Si", 0.25, 0.5, 0.1716], ["Si", 0.5, 0.25, 0.1716], ["Si", 0.75, 0.0, 0.1716], ["Si", 0.5, 0.75, 0.1716], ["Si", 0.75, 0.5, 0.1716], ["Si", 0.125, 0.125, 0.1287], ["Si", 0.375, 0.375, 0.1287], ["Si", 0.125, 0.625, 0.1287], ["Si", 0.375, 0.875, 0.1287], ["Si", 0.625, 0.125, 0.1287], ["Si", 0.875, 0.375, 0.1287], ["Si", 0.625, 0.625, 0.1287], ["Si", 0.875, 0.875, 0.1287], ["Si", 0.9976, 0.0048, 0.085], ["Si", 0.2393, 0.2553, 0.0855], ["Si", 0.999, 0.502, 0.0854], ["Si", 0.2459, 0.7488, 0.0858], ["Si", 0.4965, 0.0053, 0.0855], ["Si", 0.7464, 0.2497, 0.0849], ["Si", 0.4977, 0.5028, 0.0859], ["Si", 0.7398, 0.7564, 0.0872], ["Si", 0.1166, 0.3772, 0.0389], ["Si", 0.3605, 0.1262, 0.0447], ["Si", 0.1144, 0.8691, 0.0436], ["Si", 0.3699, 0.6236, 0.0425], ["Si", 0.6139, 0.3715, 0.0431], ["Si", 0.8717, 0.1279, 0.0403], ["Si", 0.6191, 0.8799, 0.042], ["Si", 0.8599, 0.6245, 0.0479], ["Si", 0.9609, 0.2818, 0.9958], ["Si", 0.2573, 0.9778, 0.0035], ["Si", 0.9595, 0.7637, 0.0051], ["Si", 0.2684, 0.4792, 0.9982], ["Si", 0.4654, 0.2649, 0.0018], ["Si", 0.7668, 0.9804, 0.9989], ["Si", 0.4689, 0.7751, 0.0017], ["Si", 0.7522, 0.4893, 0.0036], ["O", 0.2298, 0.6073, 0.7784], ["O", 0.7837, 0.2855, 0.4701], ["O", 0.5367, 0.5198, 0.7576], ["O", 0.7792, 0.4324, 0.8459], ["O", 0.7566, 0.3709, 0.7572], ["Ta", 0.8248, 0.6049, 0.5195], ["O", 0.7279, 0.2619, 0.9038], ["O", 0.7884, 0.1786, 0.8099], ["O", 0.609, 0.932, 0.806], ["O", 0.3266, 0.55, 0.5355], ["Ti", 0.7597, 0.4204, 0.6921], ["Ti", 0.9021, 0.3351, 0.507], ["O", 0.5131, 0.5919, 0.6661], ["O", 0.8996, 0.3291, 0.6861], ["Ti", 0.6053, 0.6324, 0.9194], ["O", 0.3354, 0.9208, 0.8761], ["O", 0.3059, 0.1081, 0.6151], ["Ta", 0.5388, 0.3524, 0.6315], ["Ta", 0.7176, 0.039, 0.7798], ["O", 0.0298, 0.0455, 0.4717], ["O", 0.375, 0.9324, 0.5543], ["O", 0.5139, 0.7215, 0.9572], ["O", 0.3858, 0.7273, 0.7183], ["O", 0.4936, 0.2394, 0.8836], ["O", 0.7514, 0.9989, 0.724], ["O", 0.8858, 0.8401, 0.6744], ["O", 0.5382, 0.7393, 0.8737], ["Ta", 0.1948, 0.9795, 0.9013], ["O", 0.8373, 0.4448, 0.5448], ["Ti", 0.3892, 0.7272, 0.6591], ["O", 0.2508, 0.6528, 0.6483], ["O", 0.5235, 0.4452, 0.5803], ["O", 0.7381, 0.5747, 0.7094], ["O", 0.204, 0.2534, 0.5545], ["O", 0.4735, 0.9688, 0.4696], ["Ta", 0.267, 0.7876, 0.7596], ["O", 0.4914, 0.7289, 0.511], ["O", 0.0019, 0.6804, 0.9654], ["O", 0.9956, 0.7154, 0.8764], ["O", 0.8717, 0.955, 0.8017], ["O", 0.0568, 0.3174, 0.4836], ["O", 0.8725, 0.7055, 0.8123], ["Ta", 0.9784, 0.8448, 0.8283], ["O", 0.2643, 0.3585, 0.8279], ["O", 0.3755, 0.3631, 0.4437], ["Ta", 0.8714, 0.5892, 0.8572], ["Ta", 0.5611, 0.3389, 0.7585], ["O", 0.2427, 0.1743, 0.4716], ["O", 0.622, 0.7943, 0.7206], ["O", 0.6261, 0.1275, 0.4406], ["O", 0.9612, 0.2716, 0.8561], ["O", 0.5499, 0.3551, 0.8175], ["Ti", 0.3489, 0.2239, 0.8507], ["O", 0.267, 0.8018, 0.4739], ["O", 0.9894, 0.0585, 0.7022], ["O", 0.6862, 0.7424, 0.6369], ["O", 0.1938, 0.1914, 0.7265], ["Ti", 0.6223, 0.6113, 0.6145], ["O", 0.6988, 0.4622, 0.6349], ["O", 0.2138, 0.5431, 0.9557], ["O", 0.198, 0.7691, 0.5746], ["O", 0.1299, 0.8024, 0.7183], ["Ta", 0.499, 0.5682, 0.5314], ["O", 0.619, 0.9804, 0.6475], ["O", 0.7434, 0.6964, 0.4732], ["O", 0.4378, 0.6646, 0.5973], ["Ta", 0.2321, 0.9508, 0.5906], ["O", 0.5211, 0.1839, 0.9637], ["Ta", 0.3425, 0.1283, 0.7446], ["Ti", 0.6149, 0.1253, 0.9201], ["O", 0.9873, 0.2464, 0.9463], ["O", 0.9463, 0.2003, 0.5381], ["O", 0.3842, 0.8066, 0.8044], ["O", 0.2931, 0.9616, 0.7483], ["O", 0.753, 0.6568, 0.8903], ["O", 0.2381, 0.1429, 0.8828], ["O", 0.1773, 0.4654, 0.5996], ["Ti", 0.3965, 0.8634, 0.5034], ["O", 0.7192, 0.0378, 0.9548], ["O", 0.1962, 0.5794, 0.8688], ["O", 0.9634, 0.4924, 0.902], ["O", 0.6924, 0.5569, 0.9637], ["O", 0.046, 0.9553, 0.8723], ["O", 0.5481, 0.489, 0.8973], ["Ta", 0.2234, 0.2969, 0.6095], ["O", 0.9981, 0.4809, 0.8132], ["O", 0.5366, 0.4945, 0.4799], ["O", 0.3811, 0.8904, 0.6406], ["O", 0.1196, 0.6291, 0.4455], ["Ta", 0.8771, 0.3228, 0.8008], ["O", 0.4357, 0.0988, 0.6945], ["Ti", 0.4605, 0.0492, 0.6421], ["O", 0.3683, 0.1256, 0.8061], ["Ta", 0.7158, 0.8766, 0.6801], ["O", 0.6652, 0.6214, 0.5558], ["O", 0.3995, 0.3021, 0.7462], ["O", 0.9934, 0.2745, 0.7608], ["Ta", 0.0309, 0.22, 0.703], ["O", 0.9306, 0.6973, 0.5449], ["O", 0.3688, 0.3719, 0.9854], ["Ta", 0.4874, 0.8771, 0.848], ["Ti", 0.6121, 0.3614, 0.8702], ["O", 0.5635, 0.0038, 0.886], ["O", 0.6024, 0.3413, 0.6927], ["O", 0.9248, 0.5125, 0.4745], ["Ta", 0.1722, 0.5012, 0.8188], ["O", 0.8549, 0.3881, 0.987], ["O", 0.367, 0.8815, 0.9913], ["O", 0.8768, 0.8772, 0.443], ["O", 0.1955, 0.0264, 0.9594], ["Ta", 0.2614, 0.6179, 0.5876], ["Ti", 0.9027, 0.3264, 0.9035], ["Ta", 0.1004, 0.1637, 0.5104], ["O", 0.1031, 0.2493, 0.6481], ["Ta", 0.1133, 0.6488, 0.9206], ["O", 0.8666, 0.8716, 0.9881], ["Ti", 0.5791, 0.6293, 0.7193], ["Ti", 0.0393, 0.8976, 0.6846], ["O", 0.1206, 0.824, 0.8001], ["O", 0.1349, 0.0248, 0.552], ["O", 0.5507, 0.1927, 0.617], ["O", 0.5961, 0.1609, 0.763], ["O", 0.1216, 0.9275, 0.6375], ["O", 0.3679, 0.351, 0.6403], ["O", 0.1851, 0.7987, 0.9233]]}, "structure_after_r2scan": {"lattice_angstrom": [[10.88, 0.0, 0.0], [0.0, 10.88, 0.0], [0.0, 0.0, 31.708]], "sites_fractional": [["Si", 0.9826, 0.9799, 0.4279], ["Si", 0.2799, 0.2575, 0.4299], ["Si", 0.0183, 0.5289, 0.429], ["Si", 0.2272, 0.7295, 0.4295], ["Si", 0.5313, 0.0242, 0.4233], ["Si", 0.7343, 0.2272, 0.4258], ["Si", 0.4844, 0.4641, 0.4298], ["Si", 0.7845, 0.7678, 0.4287], ["Si", 0.1258, 0.3708, 0.392], ["Si", 0.381, 0.1252, 0.3835], ["Si", 0.1277, 0.8745, 0.3864], ["Si", 0.3787, 0.6212, 0.3906], ["Si", 0.6294, 0.3732, 0.3853], ["Si", 0.8784, 0.1218, 0.3851], ["Si", 0.6334, 0.8695, 0.387], ["Si", 0.8824, 0.629, 0.3834], ["Si", 0.0031, 0.2525, 0.3445], ["Si", 0.2512, 1.0, 0.3432], ["Si", 0.0042, 0.7541, 0.3414], ["Si", 0.2492, 0.4974, 0.3457], ["Si", 0.5027, 0.2523, 0.3414], ["Si", 0.7514, 0.9982, 0.3425], ["Si", 0.5002, 0.7478, 0.3451], ["Si", 0.752, 0.5025, 0.3432], ["Si", 0.125, 0.125, 0.3002], ["Si", 0.375, 0.375, 0.3002], ["Si", 0.125, 0.625, 0.3002], ["Si", 0.375, 0.875, 0.3002], ["Si", 0.625, 0.125, 0.3002], ["Si", 0.875, 0.375, 0.3002], ["Si", 0.625, 0.625, 0.3002], ["Si", 0.875, 0.875, 0.3002], ["Si", 0.0, 0.0, 0.2573], ["Si", 0.25, 0.25, 0.2573], ["Si", 0.0, 0.5, 0.2573], ["Si", 0.25, 0.75, 0.2573], ["Si", 0.5, 0.0, 0.2573], ["Si", 0.75, 0.25, 0.2573], ["Si", 0.5, 0.5, 0.2573], ["Si", 0.75, 0.75, 0.2573], ["Si", 0.125, 0.375, 0.2144], ["Si", 0.375, 0.125, 0.2144], ["Si", 0.125, 0.875, 0.2144], ["Si", 0.375, 0.625, 0.2144], ["Si", 0.625, 0.375, 0.2144], ["Si", 0.875, 0.125, 0.2144], ["Si", 0.625, 0.875, 0.2144], ["Si", 0.875, 0.625, 0.2144], ["Si", 0.0, 0.25, 0.1716], ["Si", 0.25, 0.0, 0.1716], ["Si", 0.0, 0.75, 0.1716], ["Si", 0.25, 0.5, 0.1716], ["Si", 0.5, 0.25, 0.1716], ["Si", 0.75, 0.0, 0.1716], ["Si", 0.5, 0.75, 0.1716], ["Si", 0.75, 0.5, 0.1716], ["Si", 0.125, 0.125, 0.1287], ["Si", 0.375, 0.375, 0.1287], ["Si", 0.125, 0.625, 0.1287], ["Si", 0.375, 0.875, 0.1287], ["Si", 0.625, 0.125, 0.1287], ["Si", 0.875, 0.375, 0.1287], ["Si", 0.625, 0.625, 0.1287], ["Si", 0.875, 0.875, 0.1287], ["Si", 0.0005, 0.0028, 0.085], ["Si", 0.2424, 0.2531, 0.0855], ["Si", 0.9997, 0.5019, 0.0853], ["Si", 0.2474, 0.7481, 0.0856], ["Si", 0.499, 0.0036, 0.0854], ["Si", 0.7483, 0.2494, 0.0849], ["Si", 0.5005, 0.5017, 0.0857], ["Si", 0.7431, 0.7539, 0.0863], ["Si", 0.1219, 0.3788, 0.0395], ["Si", 0.366, 0.1262, 0.0442], ["Si", 0.1191, 0.8699, 0.0424], ["Si", 0.3751, 0.6255, 0.0425], ["Si", 0.6196, 0.3728, 0.0422], ["Si", 0.8764, 0.1284, 0.0407], ["Si", 0.6237, 0.8808, 0.0412], ["Si", 0.8651, 0.6248, 0.0455], ["Si", 0.9698, 0.2807, 0.9973], ["Si", 0.266, 0.9767, 0.0031], ["Si", 0.9643, 0.7672, 0.0032], ["Si", 0.2745, 0.4805, 0.9993], ["Si", 0.4697, 0.2675, 0.0019], ["Si", 0.7726, 0.9834, 0.999], ["Si", 0.4757, 0.7749, 0.0011], ["Si", 0.7601, 0.486, 0.0016], ["O", 0.2497, 0.6127, 0.7791], ["O", 0.7895, 0.2847, 0.4687], ["O", 0.5737, 0.5172, 0.7543], ["O", 0.7926, 0.4407, 0.8404], ["O", 0.7831, 0.361, 0.7541], ["Ta", 0.844, 0.6042, 0.5165], ["O", 0.7374, 0.276, 0.9038], ["O", 0.7986, 0.1781, 0.8075], ["O", 0.6268, 0.9309, 0.8039], ["O", 0.3529, 0.5392, 0.5366], ["Ti", 0.7979, 0.4075, 0.6913], ["Ti", 0.9089, 0.3291, 0.5062], ["O", 0.5463, 0.5887, 0.6662], ["O", 0.94, 0.3244, 0.6882], ["Ti", 0.6205, 0.6372, 0.9186], ["O", 0.3538, 0.9279, 0.8778], ["O", 0.335, 0.1009, 0.6108], ["Ta", 0.5729, 0.3404, 0.6286], ["Ta", 0.7355, 0.0359, 0.7778], ["O", 0.0383, 0.0431, 0.47], ["O", 0.3996, 0.9253, 0.5521], ["O", 0.5246, 0.7179, 0.9569], ["O", 0.4101, 0.7274, 0.719], ["O", 0.5015, 0.2567, 0.8829], ["O", 0.7731, 0.9972, 0.722], ["O", 0.9168, 0.8447, 0.6706], ["O", 0.5626, 0.7584, 0.8754], ["Ta", 0.2084, 0.9817, 0.9013], ["O", 0.8523, 0.4443, 0.5434], ["Ti", 0.4218, 0.7234, 0.6607], ["O", 0.2846, 0.6485, 0.6494], ["O", 0.5576, 0.4393, 0.5791], ["O", 0.7849, 0.5661, 0.7075], ["O", 0.2039, 0.244, 0.5574], ["O", 0.4769, 0.9653, 0.4666], ["Ta", 0.2935, 0.7887, 0.7595], ["O", 0.5062, 0.7227, 0.5075], ["O", 0.0072, 0.6899, 0.9616], ["O", 0.0174, 0.7136, 0.8727], ["O", 0.8879, 0.956, 0.8002], ["O", 0.0647, 0.3129, 0.484], ["O", 0.8904, 0.7081, 0.8102], ["Ta", 0.9984, 0.8472, 0.8265], ["O", 0.2833, 0.3578, 0.8244], ["O", 0.3786, 0.3654, 0.443], ["Ta", 0.8858, 0.592, 0.8551], ["Ta", 0.5886, 0.3385, 0.7551], ["O", 0.2506, 0.1759, 0.4715], ["O", 0.6524, 0.7896, 0.7176], ["O", 0.6286, 0.128, 0.4394], ["O", 0.9644, 0.2716, 0.8583], ["O", 0.5758, 0.3474, 0.8139], ["Ti", 0.3619, 0.2253, 0.8501], ["O", 0.2747, 0.7965, 0.4728], ["O", 0.024, 0.0554, 0.7054], ["O", 0.7197, 0.7316, 0.6367], ["O", 0.2322, 0.1843, 0.7314], ["Ti", 0.6539, 0.602, 0.6129], ["O", 0.7309, 0.4552, 0.6339], ["O", 0.2199, 0.5457, 0.9566], ["O", 0.2254, 0.7608, 0.5751], ["O", 0.1613, 0.8036, 0.7163], ["Ta", 0.5224, 0.5655, 0.5292], ["O", 0.6494, 0.9712, 0.6434], ["O", 0.7537, 0.6935, 0.4721], ["O", 0.4672, 0.6559, 0.5965], ["Ta", 0.2573, 0.9437, 0.5873], ["O", 0.5249, 0.1904, 0.9621], ["Ta", 0.3919, 0.1242, 0.7452], ["Ti", 0.6273, 0.1376, 0.9209], ["O", 0.002, 0.2446, 0.9473], ["O", 0.9516, 0.191, 0.5361], ["O", 0.4022, 0.8113, 0.8061], ["O", 0.3346, 0.9602, 0.7463], ["O", 0.7714, 0.6609, 0.8892], ["O", 0.2484, 0.1458, 0.8809], ["O", 0.2109, 0.4572, 0.6019], ["Ti", 0.4079, 0.8566, 0.5004], ["O", 0.7277, 0.0464, 0.9547], ["O", 0.213, 0.574, 0.8697], ["O", 0.9723, 0.4931, 0.9016], ["O", 0.7026, 0.548, 0.9597], ["O", 0.0606, 0.9553, 0.8713], ["O", 0.5588, 0.5054, 0.8896], ["Ta", 0.2508, 0.2865, 0.6104], ["O", 0.0184, 0.4795, 0.8131], ["O", 0.5494, 0.4917, 0.4771], ["O", 0.412, 0.8829, 0.6384], ["O", 0.1249, 0.6272, 0.4436], ["Ta", 0.8968, 0.3197, 0.8027], ["O", 0.4635, 0.0957, 0.6896], ["Ti", 0.4891, 0.0422, 0.6383], ["O", 0.3974, 0.122, 0.8075], ["Ta", 0.7468, 0.874, 0.6769], ["O", 0.6862, 0.6229, 0.5543], ["O", 0.4279, 0.3054, 0.741], ["O", 0.0197, 0.2688, 0.765], ["Ta", 0.073, 0.2143, 0.7085], ["O", 0.953, 0.6966, 0.5399], ["O", 0.3738, 0.3741, 0.9847], ["Ta", 0.5051, 0.8901, 0.8486], ["Ti", 0.6239, 0.3703, 0.8679], ["O", 0.5802, 0.0239, 0.8825], ["O", 0.6374, 0.3307, 0.6901], ["O", 0.9329, 0.5072, 0.4714], ["Ta", 0.192, 0.5027, 0.8187], ["O", 0.8632, 0.3848, 0.9837], ["O", 0.3745, 0.881, 0.9886], ["O", 0.881, 0.8769, 0.4421], ["O", 0.2053, 0.0284, 0.9587], ["Ta", 0.2918, 0.6104, 0.5889], ["Ti", 0.9147, 0.3301, 0.9077], ["Ta", 0.1083, 0.1576, 0.5096], ["O", 0.1416, 0.2431, 0.6528], ["Ta", 0.1261, 0.6509, 0.9204], ["O", 0.8704, 0.8742, 0.986], ["Ti", 0.6294, 0.6225, 0.7161], ["Ti", 0.0702, 0.8996, 0.6834], ["O", 0.139, 0.8336, 0.7968], ["O", 0.1575, 0.0126, 0.5487], ["O", 0.5834, 0.1825, 0.612], ["O", 0.6, 0.1498, 0.759], ["O", 0.1522, 0.9302, 0.6367], ["O", 0.4032, 0.3386, 0.6381], ["O", 0.2001, 0.8, 0.9216]]}, "definitions": "The barrier for holes is the channel's valence edge less the insulator's, and that for electrons is the insulator's conduction edge less the channel's. By our own rule, the glass's valence edge passes over one filled level for every 20 anions, which in oxides usually puts it 0.2 to 0.7 eV under the highest, and with nitrogen can put it further. Its conduction edge passes over up to as many empty levels that are spread over fewer than ten atoms.", "run_times": ["r²SCAN and HSE06 on the channel's crystal in our DFT code (8 atoms): 26 s on 16 vCPUs (Intel Xeon).", "melt, quench and vibrations of the glass with PET-MAD, 6 runs (99 atoms): 1,526 to 2,087 s each on 4 vCPUs (AMD EPYC).", "r²SCAN relaxation of the glass in our DFT code, 6 runs (99 atoms): 142 to 1,364 s each on 16 vCPUs (AMD EPYC, Intel Xeon).", "levels of the glass in our DFT code, once with HSE06 and twice with dielectric-dependent PBE0, 6 runs (99 atoms): 264 to 452 s each on 16 vCPUs (AMD EPYC, Intel Xeon).", "melt and quench of the insulator on the channel with PET-MAD, 10 runs (213 atoms): 914 to 1,287 s each on 16 vCPUs (AMD EPYC, Intel Xeon).", "r²SCAN relaxation of the stack in our DFT code, 10 runs (213 atoms): 122 to 420 s each on 16 vCPUs (AMD EPYC, Intel Xeon)."]}